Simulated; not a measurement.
{"property": "segregation of a dopant, solute or vacancy to a planar fault", "host": "Au", "host_structure": "fcc", "fault": "intrinsic stacking fault on (1 1 1)", "guest": "W on a site of Au", "series": ["Guests on sites of Au at the intrinsic stacking fault on (1 1 1) in fcc Au"], "definition": "A segregation energy is that of the cell with the guest at a site, less that with it at the reference, 13.1 Å from the fault's middle. A negative one means that the fault binds the guest.", "method": "r²SCAN, with plane waves and PAW, in a fixed periodic cell of 132 sites, in which the faults lie 26 Å apart and the guest 10.1 Å from its images. The learned potential PET-MAD, which knows no charge, relaxed 15 starts, with the guest or its neighbours pushed off each site. r²SCAN relaxed every atom, from each ideal site, keeping each start's symmetry. The plane waves faded out smoothly about a cutoff of 420 eV, with Gaussian smearing of 0.2 eV, and energies are taken to zero width. It was relaxed on 4×4×1 k-points, and its energy is on 6×6×2. The DFT code's search for lower electronic states ran on each final structure, on the coarser mesh, and included magnetic ones. PBEsol and RPBE repeated the main sites as single points on r²SCAN's structures, at 330 and 330 eV. The structures were scaled by 0.990 for PBEsol and 1.018 for RPBE, which brings the pure host to that functional's own volume. There is no spin–orbit coupling, and no vibration or temperature. Neighbours are listed out to 3.56 Å, or to 1.22 times the nearest one's distance if that is more.", "known_errors": "No segregation energy has been checked directly. The changes that they imply in an intrinsic fault's energy missed their check against four measured alloys of Cu and Ag, with 5 to 10% of solute: all fell, as measured, but the median error was 75% (8 mJ/m²), and the three of Cu fell too far. Wider or longer cells, or denser k-meshes, moved the energies of ten substitutional solutes in nonmagnetic elemental metals by 0.005 eV (5%) on average, and at most by 0.02. Larger cells weren't tried in compounds. A search with three times the starts and no symmetry changed one of 13 cases drawn at random, none of them an interstitial, by over 0.01 eV. That was Ni in TiN, by 0.06, which can leave its site in several directions. A metal's expansion is an estimate, corrected by the finer mesh's stress and a guessed stiffness, and can differ by 0.05 Å from its relaxed structure's.", "doubts": ["Some of these results are doubtful; see the notes after them."], "segregation_energy_on_the_site_nearest_the_fault's_middle_eV": {"r2SCAN": 0.107, "PBEsol": 0.105, "RPBE": 0.094}, "agreement": "The methods agree on the sign. They span 0.013, or 13% of their mean size.", "lowest_site_near_the_fault": {"height_ang": -5.98, "segregation_energy_eV": {"r2SCAN": 0.01, "PBEsol": 0.002, "RPBE": 0.011}}, "sites": [{"height_ang": -1.2, "segregation_energy_eV": {"r2SCAN": 0.107, "PBEsol": 0.105, "RPBE": 0.094}, "r2SCAN": {"without_the_guest": {"stacking": "hexagonal", "neighbours_ang": "6 Au at 2.916, 3 Au at 2.925, 3 Au at 2.935", "bader_charge_e": 0.0}, "neighbours_ang": "9 Au at 2.870, 3 Au at 2.879", "move_off_the_site_ang": 0.0, "bader_charge_e": 1.18, "moment_muB": 1.35, "segregation_on_the_coarser_mesh_eV": 0.064}}, {"height_ang": -3.59, "segregation_energy_eV": {"r2SCAN": 0.039, "PBEsol": 0.042, "RPBE": 0.039}, "r2SCAN": {"without_the_guest": {"stacking": "cubic", "neighbours_ang": "9 Au at 2.916, 3 Au at 2.925", "bader_charge_e": 0.0}, "neighbours_ang": "3 Au at 2.860, 9 Au at 2.870", "move_off_the_site_ang": 0.0, "bader_charge_e": 1.18, "moment_muB": 1.29, "segregation_on_the_coarser_mesh_eV": 0.02}}, {"height_ang": -5.98, "segregation_energy_eV": {"r2SCAN": 0.01, "PBEsol": 0.002, "RPBE": 0.011}, "r2SCAN": {"without_the_guest": {"stacking": "cubic", "neighbours_ang": "12 Au at 2.917", "bader_charge_e": 0.0}, "neighbours_ang": "6 Au at 2.862, 6 Au at 2.872", "move_off_the_site_ang": 0.0, "bader_charge_e": 1.18, "moment_muB": 1.23, "segregation_on_the_coarser_mesh_eV": 0.006}}, {"height_ang": -10.74, "segregation_energy_eV": {"r2SCAN": 0.003}, "r2SCAN": {"without_the_guest": {"stacking": "cubic", "neighbours_ang": "12 Au at 2.916", "bader_charge_e": 0.0}, "neighbours_ang": "6 Au at 2.862, 6 Au at 2.871", "move_off_the_site_ang": 0.0, "bader_charge_e": 1.18, "moment_muB": 1.21, "segregation_on_the_coarser_mesh_eV": 0.0}}, {"height_ang": -13.12, "role": "the reference", "stands_at_eV": 0.0, "r2SCAN": {"without_the_guest": {"stacking": "cubic", "neighbours_ang": "12 Au at 2.916", "bader_charge_e": 0.0}, "neighbours_ang": "6 Au at 2.862, 6 Au at 2.871", "move_off_the_site_ang": 0.0, "bader_charge_e": 1.18, "moment_muB": 1.21}}], "change_in_the_fault's_energy_for_each_percent_of_those_sites_mJ_per_m2": {"about": "It's an estimate for dilute guests spread at random, with no segregation. One part sums the energies on the 6 atomic planes of Au nearest the fault, and is uncertain by about 0.7, from the reference alone. The other is from the fault's own stress, as each per cent changes the lattice by −0.028%, taken as alike along all axes.", "r2SCAN": 6.4, "its_parts": {"from_the_sites": 6.8, "from_the_lattice": -0.4}}, "relaxation_volume_at_the_reference_from_the_cell's_pressure_r2SCAN_ang3": -1.4, "clean_fault_r2SCAN": {"energy_mJ_per_m2": 30.8, "expansion_along_the_normal_ang": 0.04, "volume_for_each_site_ang3": 17.57}, "perfect_crystal_r2SCAN": {"space_group": "Fm-3m (225)", "unstrained_cell_to_which_the_indices_refer": {"a_ang": 4.124, "b_ang": 4.124, "c_ang": 4.124, "alpha": 90.0, "beta": 90.0, "gamma": 90.0}, "bulk_modulus_at_fixed_shape_and_sites_GPa": 154}, "structures_r2SCAN": {"about": "The atoms are those nearest the guest, in Å from it, with z along the fault's normal.", "cell_ang": [[8.749, -5.051, 0.0], [0.0, 10.103, 0.0], [0.0, 0.0, 26.241]], "at_a_height_of_-1.2_ang": ["W 0.000 0.000 0.000", "Au 1.426 2.491 0.003", "Au 2.870 -0.010 0.003", "Au -1.444 -2.480 0.003", "Au 1.444 -2.480 0.003", "Au -2.870 -0.010 0.003", "Au -1.426 2.491 0.003", "Au 1.432 0.827 -2.347", "Au 0.000 -1.653 -2.347", "Au -1.432 0.827 -2.347", "Au 1.425 0.823 2.363", "Au 0.000 -1.645 2.363", "Au -1.425 0.823 2.363", "Au -2.950 -1.703 -2.406", "Au 2.950 -1.703 -2.406", "Au 0.000 3.406 -2.406", "Au -2.954 -1.705 2.425", "Au 2.954 -1.705 2.425", "Au 0.000 3.411 2.425", "Au 0.000 0.000 4.798", "Au 2.902 3.365 -2.382", "Au 4.365 0.831 -2.382", "Au 4.366 2.521 0.003", "Au -1.463 -4.195 -2.382", "Au 1.463 -4.195 -2.382", "Au 0.000 -5.042 0.003", "Au -4.365 0.831 -2.382", "Au -2.902 3.365 -2.382", "Au -4.366 2.521 0.003", "Au 2.900 3.361 2.404"], "at_the_reference": ["W 0.000 0.000 0.000", "Au 1.432 0.827 -2.336", "Au -1.432 -0.827 2.336", "Au 1.432 -0.827 2.336", "Au 0.000 -1.654 -2.336", "Au 0.000 1.654 2.336", "Au -1.432 0.827 -2.336", "Au 1.435 2.486 0.000", "Au 2.871 0.000 0.000", "Au -1.435 -2.486 0.000", "Au 1.435 -2.486 0.000", "Au -2.871 0.000 0.000", "Au -1.435 2.486 0.000", "Au 2.956 1.707 2.405", "Au -2.956 -1.707 -2.405", "Au 0.000 -3.414 2.405", "Au 2.956 -1.707 -2.405", "Au -2.956 1.707 2.405", "Au 0.000 3.414 -2.405", "Au -4.362 -0.826 2.373", "Au 2.896 3.365 -2.373", "Au -2.896 -3.365 2.373", "Au 4.362 0.826 -2.373", "Au -1.466 -4.191 -2.373", "Au 2.896 -3.365 2.373", "Au 1.466 -4.191 -2.373", "Au 4.362 -0.826 2.373", "Au -4.362 0.826 -2.373", "Au -1.466 4.191 2.373", "Au -2.896 3.365 -2.373"]}, "notes_on_the_results": {"doubts": ["In PBEsol the largest moments at the main sites are 0, 0, 0 and 0 μB, unlike r²SCAN's, so its energies are of another magnetic state."]}, "run_times": ["r²SCAN relaxation of the perfect crystal, in the DFT code (1 atoms): 12 s on 8 vCPUs (AMD EPYC).", "r²SCAN relaxation of a fault, with single points of it and of the perfect crystal, in the DFT code (11 atoms): 203 s on 16 vCPUs (AMD EPYC).", "a search of a guest's sites and forms on the learned potential PET-MAD (132 atoms): 39 s on 16 vCPUs (AMD EPYC).", "r²SCAN runs of the wide cell without a guest, in the DFT code, 2 runs (132 atoms): 76 to 225 s each on 16 vCPUs (AMD EPYC).", "r²SCAN relaxation and single point of a guest at one site, in the DFT code, 5 runs (132 atoms): 2,431 to 3,630 s each on 16 vCPUs (AMD EPYC, Intel Xeon).", "PBEsol search for the perfect crystal's volume, in the DFT code (1 atoms): 5 s on 8 vCPUs (AMD EPYC).", "PBEsol single points on r²SCAN's structures, in the DFT code, 4 runs (132 atoms): 457 to 1,093 s each on 16 vCPUs (AMD EPYC, Intel Xeon).", "RPBE search for the perfect crystal's volume, in the DFT code (1 atoms): 5 s on 8 vCPUs (AMD EPYC).", "RPBE single points on r²SCAN's structures, in the DFT code, 4 runs (132 atoms): 1,053 to 1,737 s each on 16 vCPUs (AMD EPYC, AMD EPYC 9755, Intel Xeon)."]}